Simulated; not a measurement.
{"material": "amorphous SiO₂/largely crystalline HfO₂ with an oxide layer of 75% Be and 25% Mg", "family": "dipole layers between amorphous silica and largely crystalline hafnia", "design": {"dopant": "Be", "codopant": "Mg", "share": 25}, "added_cations_1e14_per_cm2": {"Be": 5.44, "Mg": 1.81}, "method": "Learned potentials made this structure. NEP89 quenched the two films, and PET-MAD relaxed them, and then, with every mass set to 25 u, melted the middle of the stack at 5000 K, held it at 3200 K for 4.5 ps, cooled it to 1400 K in 9 ps and then to 100 K, and relaxed it. r²SCAN at 500 eV (PAW, Γ point, dipole correction) then relaxed it for up to 12 steps, towards 0.12 eV/Å. Atoms tagged 0 stayed where the potentials put them, and those tagged 2 moved as one body. The undoped stacks' and crystalline oxides' values were calculated beforehand in the DFT code, with the same PAW files. A threshold shift is the vacuum step of a blank, which is the same stack with a layer of HfO₂, less this stack's.", "check_against_measurements": "This method missed its check: for six elements, differences between mean shifts were 0.32 V off, where 0.25 was allowed and predicting no change gives 0.44. That supports a large change's direction, and not its size. The other quantities are unchecked. No measured shift was compared for Be.", "limits": "There is no silicon channel, gate metal or fixed charge, and the layer was put at the interface by hand. The potentials have no explicit long-range electrostatics. PET-MAD's energies favour large dipoles more than r²SCAN's do, so it probably exaggerates differences between layers. The slab's free faces can set its gap. The melt's height is fixed by an assumed volume for each oxide, which the added thickness mostly repeats.", "note": "This is one small glass. Its step scatters from glass to glass by 0.6 to 1.2 V, depending on the layer, so only the mean of many is a prediction. A state's shares are as the DFT code divides it among the atoms, and another division would give other shares.", "zero_of_the_shifts": "The blank only adds HfO₂ to HfO₂, which should shift nothing, yet its vacuum step lies 0.26 ± 0.05 V from that of the stack with no layer, for an unknown cause. So the zero of these shifts is unsure by about that much, and those from the blank were mostly more negative than the measured ones.", "threshold_shift_of_all_cells_V": {"mean": 0.016, "standard_error": 0.08, "cells": 127, "mean_from_the_stack_with_no_layer": 0.277}, "r2SCAN": {"vacuum_step_hafnia_less_silica_eV": -0.127, "slab_gap_eV": 4.166, "highest_filled_state_shares": {"O": 0.93, "Si": 0.0, "Hf": 0.04, "Mg": 0.01, "Be": 0.02}, "lowest_empty_state_shares": {"O": 0.66, "Si": 0.27, "Hf": 0.02, "Mg": 0.03, "Be": 0.01}, "threshold_shift_V": -1.696, "largest_force_left_eV_per_angstrom": 0.071, "dopants": {"Be": {"effective_coordination_number": 3.02, "oxygen_bond_angstrom": 1.568, "share_of_its_oxygens_on_Si": 0.47, "share_of_its_oxygens_on_Hf": 0.59}, "Mg": {"effective_coordination_number": 4.37, "oxygen_bond_angstrom": 2.027, "share_of_its_oxygens_on_Si": 0.78, "share_of_its_oxygens_on_Hf": 0.44}}, "Si_O_Si_bridges": 44, "oxygens_on_one_Si": 10, "O_O_bonds": 0}, "structure_from_the_learned_potentials": {"cell_angstrom": [10.5, 10.5, 27.0], "elements": "O O Si O O O O O O Si Si Si Si O O Si O Si O O O Si Si O O Si O O Si O O O O Si O Si Si O O Si O O O O O O O O Si O O O Si O O O O Si Si Si Si O Si Si O O O O O Si O O Hf O O Hf O Hf Hf O O O Hf Hf O O Hf O Hf O Hf O O O Hf O Hf O O O O O Hf O O O O O O O O O O O O O O O O Hf O O Hf Hf O O O Hf O O Hf Hf O O O Hf O O Hf Hf O Hf Hf Hf Mg Be O Be O O Be O Be Be O Mg O O O Be", "tags": "1100100101001000111011101110101010011110011010010110010101100001001110102121212121212111222222121111122122221112111121111112112222112222122121221111111111111111", "positions_angstrom": [[1.427, 4.019, 11.096], [4.293, 8.529, 9.677], [0.344, 5.976, 5.933], [9.718, 9.804, 5.122], [3.803, 4.227, 9.989], [4.152, 6.838, 7.62], [7.251, 0.693, 5.006], [8.987, 4.74, 10.901], [0.529, 8.757, 7.24], [6.761, 10.36, 11.155], [0.458, 9.596, 8.612], [3.5, 6.407, 6.193], [6.24, 5.467, 12.962], [6.832, 5.11, 6.483], [0.654, 3.058, 7.664], [5.507, 4.121, 6.351], [6.76, 10.281, 9.514], [9.585, 9.083, 11.222], [8.021, 5.677, 8.852], [6.113, 8.684, 7.625], [2.244, 2.113, 9.514], [5.235, 4.361, 9.317], [7.478, 5.18, 10.298], [4.323, 5.068, 5.736], [0.034, 10.186, 11.997], [2.938, 8.99, 10.61], [6.244, 3.898, 12.806], [5.189, 3.599, 7.859], [0.717, 2.106, 8.948], [5.562, 2.706, 5.479], [7.12, 6.141, 11.683], [8.28, 10.356, 7.209], [5.716, 9.332, 11.965], [6.818, 10.139, 7.892], [4.544, 0.043, 5.089], [3.039, 1.076, 12.498], [2.708, 3.219, 10.596], [4.236, 8.292, 14.113], [9.717, 9.284, 9.595], [5.759, 1.071, 5.643], [3.595, 9.379, 7.24], [4.813, 6.254, 12.6], [6.552, 3.715, 10.229], [9.48, 6.137, 6.862], [3.492, 2.452, 11.786], [8.721, 3.647, 7.213], [3.735, 7.748, 5.231], [1.742, 9.063, 9.553], [0.486, 8.895, 5.606], [10.167, 2.611, 10.047], [9.787, 7.543, 11.602], [1.92, 6.02, 6.41], [4.563, 8.34, 8.044], [10.413, 4.966, 12.639], [1.916, 9.595, 5.161], [5.757, 5.868, 9.658], [0.292, 7.362, 5.036], [3.54, 7.183, 13.183], [0.031, 1.012, 12.972], [8.717, 0.44, 5.738], [3.476, 9.358, 5.612], [0.119, 4.393, 5.454], [10.071, 3.192, 6.448], [10.305, 3.68, 11.438], [9.642, 1.796, 5.736], [0.574, 0.648, 8.236], [2.985, 7.798, 11.744], [3.104, 10.381, 11.393], [6.745, 6.03, 14.431], [8.234, 5.179, 7.35], [6.503, 1.345, 11.665], [5.866, 0.78, 7.239], [6.646, 5.772, 20.468], [8.586, 5.012, 16.232], [4.897, 6.885, 20.177], [5.318, 9.962, 14.059], [6.644, 4.398, 21.94], [4.888, 4.082, 17.769], [1.398, 3.108, 21.568], [5.379, 7.449, 16.544], [3.147, 4.399, 21.938], [6.625, 0.212, 18.217], [8.397, 8.358, 21.564], [3.11, 1.42, 16.695], [1.399, 9.613, 19.981], [1.479, 0.074, 16.364], [8.382, 3.94, 17.84], [10.16, 2.886, 18.056], [3.145, 5.772, 20.465], [3.146, 9.648, 21.94], [10.147, 0.525, 20.464], [10.146, 4.401, 21.94], [3.147, 1.958, 21.994], [6.647, 7.208, 21.992], [1.417, 9.25, 17.849], [1.398, 4.362, 19.984], [10.067, 6.689, 16.748], [10.16, 5.408, 18.347], [8.134, 9.66, 11.636], [4.892, 10.31, 16.143], [6.987, 0.412, 14.604], [8.395, 4.363, 19.985], [8.397, 3.108, 21.567], [10.166, 8.196, 18.188], [10.147, 1.96, 21.992], [3.146, 7.207, 21.99], [4.897, 1.636, 20.177], [10.147, 7.211, 21.992], [9.649, 6.622, 14.735], [1.619, 1.241, 13.211], [1.315, 7.78, 16.371], [8.395, 9.612, 19.98], [8.12, 7.44, 16.839], [10.205, 0.23, 18.332], [9.818, 0.721, 14.399], [3.24, 0.208, 18.304], [8.396, 6.887, 20.176], [3.099, 5.491, 18.223], [6.588, 5.517, 18.227], [6.589, 1.388, 16.597], [6.613, 8.226, 18.562], [6.584, 2.96, 18.028], [10.23, 1.338, 16.638], [6.646, 0.522, 20.467], [3.152, 2.942, 18.084], [8.379, 2.303, 16.388], [10.146, 9.651, 21.933], [1.398, 8.358, 21.564], [4.896, 9.61, 19.983], [1.398, 1.639, 20.177], [8.39, 9.148, 17.974], [1.357, 4.009, 17.837], [4.898, 4.36, 19.982], [6.647, 1.958, 21.993], [6.647, 9.649, 21.939], [4.897, 8.356, 21.566], [2.567, 6.376, 14.142], [8.396, 1.639, 20.176], [3.146, 0.522, 20.468], [3.012, 6.606, 16.518], [1.396, 6.888, 20.175], [4.965, 9.161, 17.884], [10.146, 5.773, 20.468], [4.898, 3.107, 21.566], [5.495, 7.415, 10.984], [8.305, 5.947, 15.048], [8.662, 10.242, 16.329], [9.681, 6.052, 11.844], [4.051, 0.853, 13.724], [1.306, 5.288, 16.242], [6.394, 2.838, 11.707], [9.946, 2.436, 12.474], [5.634, 6.233, 15.631], [6.737, 6.994, 17.592], [1.427, 2.546, 16.291], [0.766, 5.614, 14.224], [4.584, 5.183, 16.039], [3.211, 8.156, 17.9], [4.873, 2.429, 16.3], [8.474, 0.145, 14.866]]}, "structure_after_r2SCAN": {"cell_angstrom": [10.5, 10.5, 27.0], "elements": "O O Si O O O O O O Si Si Si Si O O Si O Si O O O Si Si O O Si O O Si O O O O Si O Si Si O O Si O O O O O O O O Si O O O Si O O O O Si Si Si Si O Si Si O O O O O Si O O Hf O O Hf O Hf Hf O O O Hf Hf O O Hf O Hf O Hf O O O Hf O Hf O O O O O Hf O O O O O O O O O O O O O O O O Hf O O Hf Hf O O O Hf O O Hf Hf O O O Hf O O Hf Hf O Hf Hf Hf Mg Be O Be O O Be O Be Be O Mg O O O Be", "tags": "1100100101001000111011101110101010011110011010010110010101100001001110102121212121212111222222121111122122221112111121111112112222112222122121221111111111111111", "positions_angstrom": [[1.467, 3.803, 11.204], [4.29, 8.494, 9.663], [0.344, 5.976, 5.933], [9.718, 9.804, 5.122], [3.815, 4.152, 10.037], [4.152, 6.838, 7.62], [7.251, 0.693, 5.006], [8.998, 4.605, 10.789], [0.529, 8.757, 7.24], [6.779, 10.274, 11.13], [0.458, 9.596, 8.612], [3.5, 6.407, 6.193], [6.277, 5.339, 12.876], [6.832, 5.11, 6.483], [0.654, 3.058, 7.664], [5.507, 4.121, 6.351], [6.788, 10.254, 9.497], [9.585, 8.99, 11.137], [8.013, 5.69, 8.84], [6.113, 8.684, 7.625], [2.301, 2.066, 9.472], [5.225, 4.312, 9.328], [7.502, 5.079, 10.252], [4.323, 5.068, 5.736], [0.087, 10.098, 11.82], [2.925, 8.888, 10.598], [6.252, 3.776, 12.718], [5.189, 3.599, 7.859], [0.772, 2.088, 8.925], [5.562, 2.706, 5.479], [7.185, 6.03, 11.63], [8.28, 10.356, 7.209], [5.749, 9.19, 11.863], [6.818, 10.139, 7.892], [4.544, 0.043, 5.089], [3.017, 0.968, 12.502], [2.764, 3.091, 10.634], [4.202, 8.136, 13.953], [9.682, 9.211, 9.512], [5.759, 1.071, 5.643], [3.595, 9.379, 7.24], [4.862, 6.134, 12.469], [6.561, 3.63, 10.164], [9.48, 6.137, 6.862], [3.605, 2.273, 11.752], [8.721, 3.647, 7.213], [3.735, 7.748, 5.231], [1.733, 9.05, 9.546], [0.486, 8.895, 5.606], [10.203, 2.538, 10.012], [9.764, 7.446, 11.498], [1.92, 6.02, 6.41], [4.563, 8.34, 8.044], [10.37, 4.854, 12.541], [1.916, 9.595, 5.161], [5.751, 5.81, 9.631], [0.292, 7.362, 5.036], [3.548, 6.993, 13.05], [-0.012, 0.903, 12.812], [8.717, 0.44, 5.738], [3.476, 9.358, 5.612], [0.119, 4.393, 5.454], [10.071, 3.192, 6.448], [10.29, 3.563, 11.406], [9.642, 1.796, 5.736], [0.574, 0.648, 8.236], [2.939, 7.617, 11.636], [3.133, 10.225, 11.459], [6.766, 5.87, 14.336], [8.234, 5.179, 7.35], [6.449, 1.239, 11.642], [5.866, 0.78, 7.239], [6.713, 5.307, 20.22], [8.698, 4.674, 15.995], [4.964, 6.421, 19.929], [5.268, 9.799, 13.923], [6.712, 3.934, 21.692], [4.96, 3.639, 17.531], [1.466, 2.644, 21.32], [5.316, 7.045, 16.368], [3.215, 3.935, 21.69], [6.708, -0.222, 18.008], [8.465, 7.894, 21.316], [3.187, 1.017, 16.408], [1.467, 9.149, 19.733], [1.541, -0.325, 16.105], [8.483, 3.557, 17.572], [10.25, 2.462, 17.815], [3.213, 5.307, 20.217], [3.214, 9.184, 21.692], [10.214, 0.061, 20.216], [10.214, 3.937, 21.692], [3.215, 1.494, 21.746], [6.715, 6.744, 21.744], [1.479, 8.866, 17.609], [1.466, 3.898, 19.736], [10.202, 6.285, 16.564], [10.23, 4.963, 18.125], [8.166, 9.604, 11.607], [4.984, 9.936, 15.967], [7.004, 0.143, 14.36], [8.463, 3.899, 19.737], [8.465, 2.643, 21.319], [10.192, 7.787, 17.933], [10.214, 1.496, 21.744], [3.214, 6.743, 21.742], [4.964, 1.172, 19.929], [10.214, 6.747, 21.744], [9.711, 6.44, 14.607], [1.547, 1.271, 13.018], [1.424, 7.392, 16.173], [8.463, 9.148, 19.732], [8.098, 7.006, 16.507], [10.261, -0.208, 18.068], [9.827, 0.455, 14.213], [3.294, -0.216, 18.038], [8.464, 6.423, 19.928], [3.175, 5.048, 18.002], [6.646, 5.102, 17.964], [6.693, 1.012, 16.43], [6.679, 7.794, 18.323], [6.68, 2.553, 17.825], [10.307, 0.948, 16.403], [6.714, 0.058, 20.219], [3.222, 2.505, 17.825], [8.461, 1.939, 16.163], [10.214, 9.187, 21.685], [1.466, 7.894, 21.316], [4.964, 9.145, 19.735], [1.466, 1.175, 19.929], [8.42, 8.733, 17.711], [1.442, 3.579, 17.592], [4.965, 3.896, 19.734], [6.715, 1.494, 21.745], [6.715, 9.185, 21.691], [4.965, 7.891, 21.318], [2.635, 6.099, 13.977], [8.464, 1.175, 19.928], [3.214, 0.058, 20.22], [3.116, 6.224, 16.356], [1.464, 6.424, 19.927], [5.008, 8.74, 17.678], [10.213, 5.309, 20.22], [4.965, 2.643, 21.318], [5.548, 7.341, 10.927], [8.293, 5.946, 15.111], [8.645, 9.87, 16.082], [9.645, 5.959, 11.78], [3.878, 0.677, 13.835], [1.369, 4.914, 16.029], [6.394, 2.73, 11.636], [9.804, 2.309, 12.39], [5.647, 5.854, 15.468], [6.784, 6.571, 17.38], [1.5, 2.151, 16.032], [0.816, 5.401, 14.08], [4.637, 4.761, 15.807], [3.257, 7.741, 17.754], [4.976, 2.038, 16.09], [8.478, -0.145, 14.646]]}, "run_times": ["melt and quench of 2 cells with the learned potential PET-MAD, 64 runs (160 atoms): 1,995 to 9,053 s each on 4 vCPUs (AMD EPYC, Intel Xeon).", "r²SCAN relaxation, 128 runs (160 atoms): 138 to 1,126 s each on 16 vCPUs (AMD EPYC, Intel Xeon).", "HSE06 single point, 4 runs (160 atoms): 583 to 738 s each on 16 vCPUs (Intel Xeon)."]}